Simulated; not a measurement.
{"material": "amorphous Nb₀.₈Sr₀.₂O₁.₆N₀.₄ on GaN", "family": "amorphous insulators on GaN and silicon carbide", "design": {"channel": "GaN", "host": "Nb", "guest": "Sr", "share": 0.2, "nitrogen": 0.2}, "what": "one periodic stack of amorphous Nb₀.₈Sr₀.₂O₁.₆N₀.₄ and GaN(0001), with two interfaces", "formula": "Ga120Nb28Sr7H18N136O62", "method": "Quenched from the melt with the learned potential PET-MAD, and partly relaxed in r²SCAN with the channel's inner planes held. The barriers use this stack's line-up, HSE06 edges for the channel, and dielectric-dependent PBE0 edges for the vibrating glass. The channel is two mirrored halves, whose backs are capped with hydrogen and face each other across a gap.", "check_against_measurements": {"summary": "Barriers for holes were compared with 18 photoemission values from three groups, mostly of simple oxides on GaN. A change of insulator within one group's values was 0.63 eV off, against 1.03 eV for predicting no change, but among the metal oxides alone it was hardly better than predicting no change. Barriers for electrons failed the same check (1.6 eV off, no better than no change), and oxynitrides, the interface's own dipole and the other properties are unchecked.", "properties": {"barrier for holes": {"bar": "missed, with an error in a change of 0.63 eV, where 0.5 was allowed and predicting no change gives 1.03", "least_change_taken_as_resolved": "0.65 eV"}}, "failed": {"barrier for electrons": "an error in a change of 1.63 eV, against a bar of 0.50 and 1.60 for predicting no change"}}, "known_limit": "Against 12 measured cases on GaN and SiC, ten of this method's conduction edges were within about 0.8 eV, as often high as low. MgO's was about 3 eV too low, and that of an oxide of Al and Ti 1.5 eV too high. So a change in the barrier for electrons between insulators was no better than predicting none.", "caveats": ["By our own rule, a cell is partly crystallised if its cations' strongest Bragg peak is over half a perfect crystal's. Glassy ones have 0.15 to 0.4 of it, and some lie between.", "The hybrid's gaps of these glasses can miss those of real films by about 2 eV either way. Silica's is 9.9 eV against a measured 8.9 (Afanas'ev and Stesmans, 2000), and MgO's barriers on GaN are 2.3 eV for holes and 0.1 for electrons, against a measured 1.2 and 2.8 (Supardan and colleagues, 2019)."], "quench_ps": 13.8, "partly_crystallised": false, "strongest_bragg_peak_of_the_cations": 0.245, "barriers_ev": {"electrons": 0.481, "holes": 0.434}, "r2scan_gap_at_one_k_point_ev": 1.667, "largest_force_left_ev_angstrom": 0.067, "structure_from_learned_potential": {"lattice_angstrom": [[9.567, 5.524, 0.0], [-9.567, 5.524, 0.0], [0.0, 0.0, 50.963]], "sites_fractional": [["Ga", 0.9988, 0.5012, 0.5499], ["Ga", 0.1663, 0.8356, 0.5484], ["Ga", 0.0005, 0.0047, 0.5496], ["Ga", 0.1664, 0.3375, 0.5512], ["Ga", 0.3339, 0.6684, 0.5502], ["Ga", 0.3357, 0.1702, 0.5496], ["Ga", 0.5027, 0.5028, 0.5507], ["Ga", 0.6689, 0.8367, 0.5515], ["Ga", 0.5015, 0.0043, 0.5517], ["Ga", 0.6676, 0.3359, 0.5491], ["Ga", 0.8328, 0.6718, 0.5524], ["Ga", 0.8337, 0.1693, 0.5504], ["N", 0.1662, 0.6678, 0.5379], ["N", 0.3359, 0.0018, 0.5375], ["N", 0.1692, 0.1725, 0.5379], ["N", 0.3348, 0.5011, 0.5385], ["N", 0.5004, 0.8364, 0.539], ["N", 0.5014, 0.3365, 0.5375], ["N", 0.6669, 0.6704, 0.5381], ["N", 0.8339, 0.0034, 0.5375], ["N", 0.6669, 0.1683, 0.5377], ["N", 0.8342, 0.5061, 0.5383], ["N", 0.9978, 0.8353, 0.5377], ["N", 0.0001, 0.3353, 0.5376], ["Ga", 0.1666, 0.6665, 0.4994], ["Ga", 0.3346, 0.0005, 0.4994], ["Ga", 0.167, 0.1677, 0.4996], ["Ga", 0.3336, 0.4996, 0.4999], ["Ga", 0.5005, 0.8342, 0.5002], ["Ga", 0.5002, 0.334, 0.4994], ["Ga", 0.667, 0.6674, 0.5], ["Ga", 0.8331, 0.0003, 0.4996], ["Ga", 0.6667, 0.1664, 0.4996], ["Ga", 0.8336, 0.5015, 0.4998], ["Ga", 0.9987, 0.8331, 0.4995], ["Ga", 0.9999, 0.3331, 0.4995], ["N", 0.0, 0.5, 0.487], ["N", 0.1667, 0.8333, 0.487], ["N", 0.0, 0.0, 0.487], ["N", 0.1667, 0.3333, 0.487], ["N", 0.3333, 0.6667, 0.487], ["N", 0.3333, 0.1667, 0.487], ["N", 0.5, 0.5, 0.487], ["N", 0.6667, 0.8333, 0.487], ["N", 0.5, 0.0, 0.487], ["N", 0.6667, 0.3333, 0.487], ["N", 0.8333, 0.6667, 0.487], ["N", 0.8333, 0.1667, 0.487], ["Ga", 0.0, 0.5, 0.4486], ["Ga", 0.1667, 0.8333, 0.4486], ["Ga", 0.0, 0.0, 0.4486], ["Ga", 0.1667, 0.3333, 0.4486], ["Ga", 0.3333, 0.6667, 0.4486], ["Ga", 0.3333, 0.1667, 0.4486], ["Ga", 0.5, 0.5, 0.4486], ["Ga", 0.6667, 0.8333, 0.4486], ["Ga", 0.5, 0.0, 0.4486], ["Ga", 0.6667, 0.3333, 0.4486], ["Ga", 0.8333, 0.6667, 0.4486], ["Ga", 0.8333, 0.1667, 0.4486], ["N", 0.1667, 0.6667, 0.4361], ["N", 0.3333, 1.0, 0.4361], ["N", 0.1667, 0.1667, 0.4361], ["N", 0.3333, 0.5, 0.4361], ["N", 0.5, 0.8333, 0.4361], ["N", 0.5, 0.3333, 0.4361], ["N", 0.6667, 0.6667, 0.4361], ["N", 0.8333, 1.0, 0.4361], ["N", 0.6667, 0.1667, 0.4361], ["N", 0.8333, 0.5, 0.4361], ["N", 0.0, 0.8333, 0.4361], ["N", 1.0, 0.3333, 0.4361], ["Ga", 0.1667, 0.6667, 0.3977], ["Ga", 0.3333, 1.0, 0.3977], ["Ga", 0.1667, 0.1667, 0.3977], ["Ga", 0.3333, 0.5, 0.3977], ["Ga", 0.5, 0.8333, 0.3977], ["Ga", 0.5, 0.3333, 0.3977], ["Ga", 0.6667, 0.6667, 0.3977], ["Ga", 0.8333, 1.0, 0.3977], ["Ga", 0.6667, 0.1667, 0.3977], ["Ga", 0.8333, 0.5, 0.3977], ["Ga", 0.0, 0.8333, 0.3977], ["Ga", 1.0, 0.3333, 0.3977], ["N", 0.0, 0.5, 0.3851], ["N", 0.1667, 0.8333, 0.3851], ["N", 0.0, 0.0, 0.3851], ["N", 0.1667, 0.3333, 0.3851], ["N", 0.3333, 0.6667, 0.3851], ["N", 0.3333, 0.1667, 0.3851], ["N", 0.5, 0.5, 0.3851], ["N", 0.6667, 0.8333, 0.3851], ["N", 0.5, 0.0, 0.3851], ["N", 0.6667, 0.3333, 0.3851], ["N", 0.8333, 0.6667, 0.3851], ["N", 0.8333, 0.1667, 0.3851], ["Ga", 0.0, 0.5, 0.3467], ["Ga", 0.1667, 0.8333, 0.3467], ["Ga", 0.0, 0.0, 0.3467], ["Ga", 0.1667, 0.3333, 0.3467], ["Ga", 0.3333, 0.6667, 0.3467], ["Ga", 0.3333, 0.1667, 0.3467], ["Ga", 0.5, 0.5, 0.3467], ["Ga", 0.6667, 0.8333, 0.3467], ["Ga", 0.5, 0.0, 0.3467], ["Ga", 0.6667, 0.3333, 0.3467], ["Ga", 0.8333, 0.6667, 0.3467], ["Ga", 0.8333, 0.1667, 0.3467], ["N", 0.1667, 0.6667, 0.3341], ["N", 0.3333, 1.0, 0.3341], ["N", 0.1667, 0.1667, 0.3341], ["N", 0.3333, 0.5, 0.3341], ["N", 0.5, 0.8333, 0.3341], ["N", 0.5, 0.3333, 0.3341], ["N", 0.6667, 0.6667, 0.3341], ["N", 0.8333, 1.0, 0.3341], ["N", 0.6667, 0.1667, 0.3341], ["N", 0.8333, 0.5, 0.3341], ["N", 0.0, 0.8333, 0.3341], ["N", 1.0, 0.3333, 0.3341], ["H", 0.3333, 1.0, 0.3141], ["H", 0.1667, 0.1667, 0.3141], ["H", 0.3333, 0.5, 0.3141], ["H", 0.5, 0.8333, 0.3141], ["H", 0.6667, 0.6667, 0.3141], ["H", 0.6667, 0.1667, 0.3141], ["H", 0.8333, 0.5, 0.3141], ["H", 0.0, 0.8333, 0.3141], ["H", 1.0, 0.3333, 0.3141], ["Ga", 0.0002, 0.5017, 0.9998], ["Ga", 0.1679, 0.8358, 0.0015], ["Ga", 0.0006, 0.0012, 0.9991], ["Ga", 0.165, 0.3371, 0.9999], ["Ga", 0.3339, 0.6691, 0.9991], ["Ga", 0.3341, 0.1716, 0.9988], ["Ga", 0.5012, 0.5058, 0.0015], ["Ga", 0.667, 0.8384, 0.0004], ["Ga", 0.4989, 0.0014, 0.0002], ["Ga", 0.6694, 0.3375, 0.0013], ["Ga", 0.8354, 0.6723, 0.9998], ["Ga", 0.8327, 0.1701, 0.0006], ["N", 0.1673, 0.6669, 0.0131], ["N", 0.3338, 0.0064, 0.0123], ["N", 0.1673, 0.1696, 0.0112], ["N", 0.3338, 0.5029, 0.0125], ["N", 0.4997, 0.8349, 0.0126], ["N", 0.5005, 0.3362, 0.0124], ["N", 0.669, 0.6716, 0.0125], ["N", 0.8353, 0.0047, 0.0123], ["N", 0.6642, 0.1683, 0.0126], ["N", 0.8341, 0.5048, 0.0126], ["N", 0.0009, 0.8369, 0.013], ["N", 0.9986, 0.3356, 0.0131], ["Ga", 0.1669, 0.6662, 0.051], ["Ga", 0.3335, 0.0012, 0.0509], ["Ga", 0.1667, 0.1669, 0.0503], ["Ga", 0.3331, 0.5006, 0.0509], ["Ga", 0.4997, 0.833, 0.0509], ["Ga", 0.4997, 0.3332, 0.051], ["Ga", 0.6676, 0.6676, 0.051], ["Ga", 0.8341, 0.0008, 0.0508], ["Ga", 0.6663, 0.1665, 0.0511], ["Ga", 0.8341, 0.5012, 0.051], ["Ga", 0.0001, 0.8339, 0.051], ["Ga", 0.9999, 0.3338, 0.0511], ["N", 0.0, 0.5, 0.0635], ["N", 0.1667, 0.8333, 0.0635], ["N", 0.0, 0.0, 0.0635], ["N", 0.1667, 0.3333, 0.0635], ["N", 0.3333, 0.6667, 0.0635], ["N", 0.3333, 0.1667, 0.0635], ["N", 0.5, 0.5, 0.0635], ["N", 0.6667, 0.8333, 0.0635], ["N", 0.5, 0.0, 0.0635], ["N", 0.6667, 0.3333, 0.0635], ["N", 0.8333, 0.6667, 0.0635], ["N", 0.8333, 0.1667, 0.0635], ["Ga", 0.0, 0.5, 0.1019], ["Ga", 0.1667, 0.8333, 0.1019], ["Ga", 0.0, 0.0, 0.1019], ["Ga", 0.1667, 0.3333, 0.1019], ["Ga", 0.3333, 0.6667, 0.1019], ["Ga", 0.3333, 0.1667, 0.1019], ["Ga", 0.5, 0.5, 0.1019], ["Ga", 0.6667, 0.8333, 0.1019], ["Ga", 0.5, 0.0, 0.1019], ["Ga", 0.6667, 0.3333, 0.1019], ["Ga", 0.8333, 0.6667, 0.1019], ["Ga", 0.8333, 0.1667, 0.1019], ["N", 0.1667, 0.6667, 0.1145], ["N", 0.3333, 1.0, 0.1145], ["N", 0.1667, 0.1667, 0.1145], ["N", 0.3333, 0.5, 0.1145], ["N", 0.5, 0.8333, 0.1145], ["N", 0.5, 0.3333, 0.1145], ["N", 0.6667, 0.6667, 0.1145], ["N", 0.8333, 1.0, 0.1145], ["N", 0.6667, 0.1667, 0.1145], ["N", 0.8333, 0.5, 0.1145], ["N", 0.0, 0.8333, 0.1145], ["N", 1.0, 0.3333, 0.1145], ["Ga", 0.1667, 0.6667, 0.1529], ["Ga", 0.3333, 1.0, 0.1529], ["Ga", 0.1667, 0.1667, 0.1529], ["Ga", 0.3333, 0.5, 0.1529], ["Ga", 0.5, 0.8333, 0.1529], ["Ga", 0.5, 0.3333, 0.1529], ["Ga", 0.6667, 0.6667, 0.1529], ["Ga", 0.8333, 1.0, 0.1529], ["Ga", 0.6667, 0.1667, 0.1529], ["Ga", 0.8333, 0.5, 0.1529], ["Ga", 0.0, 0.8333, 0.1529], ["Ga", 1.0, 0.3333, 0.1529], ["N", 0.0, 0.5, 0.1654], ["N", 0.1667, 0.8333, 0.1654], ["N", 0.0, 0.0, 0.1654], ["N", 0.1667, 0.3333, 0.1654], ["N", 0.3333, 0.6667, 0.1654], ["N", 0.3333, 0.1667, 0.1654], ["N", 0.5, 0.5, 0.1654], ["N", 0.6667, 0.8333, 0.1654], ["N", 0.5, 0.0, 0.1654], ["N", 0.6667, 0.3333, 0.1654], ["N", 0.8333, 0.6667, 0.1654], ["N", 0.8333, 0.1667, 0.1654], ["Ga", 0.0, 0.5, 0.2038], ["Ga", 0.1667, 0.8333, 0.2038], ["Ga", 0.0, 0.0, 0.2038], ["Ga", 0.1667, 0.3333, 0.2038], ["Ga", 0.3333, 0.6667, 0.2038], ["Ga", 0.3333, 0.1667, 0.2038], ["Ga", 0.5, 0.5, 0.2038], ["Ga", 0.6667, 0.8333, 0.2038], ["Ga", 0.5, 0.0, 0.2038], ["Ga", 0.6667, 0.3333, 0.2038], ["Ga", 0.8333, 0.6667, 0.2038], ["Ga", 0.8333, 0.1667, 0.2038], ["N", 0.1667, 0.6667, 0.2164], ["N", 0.3333, 1.0, 0.2164], ["N", 0.1667, 0.1667, 0.2164], ["N", 0.3333, 0.5, 0.2164], ["N", 0.5, 0.8333, 0.2164], ["N", 0.5, 0.3333, 0.2164], ["N", 0.6667, 0.6667, 0.2164], ["N", 0.8333, 1.0, 0.2164], ["N", 0.6667, 0.1667, 0.2164], ["N", 0.8333, 0.5, 0.2164], ["N", 0.0, 0.8333, 0.2164], ["N", 1.0, 0.3333, 0.2164], ["H", 0.3333, 1.0, 0.2364], ["H", 0.1667, 0.1667, 0.2364], ["H", 0.3333, 0.5, 0.2364], ["H", 0.5, 0.8333, 0.2364], ["H", 0.6667, 0.6667, 0.2364], ["H", 0.6667, 0.1667, 0.2364], ["H", 0.8333, 0.5, 0.2364], ["H", 0.0, 0.8333, 0.2364], ["H", 1.0, 0.3333, 0.2364], ["Sr", 0.0968, 0.1828, 0.9276], ["O", 0.0071, 0.7863, 0.9124], ["O", 0.6743, 0.3352, 0.5858], ["O", 0.5554, 0.8679, 0.6375], ["Nb", 0.8229, 0.8619, 0.9425], ["O", 0.1557, 0.1693, 0.6293], ["O", 0.7948, 0.8256, 0.7354], ["O", 0.8075, 0.4847, 0.6275], ["Nb", 0.8349, 0.3215, 0.9396], ["Nb", 0.1673, 0.9956, 0.6043], ["Nb", 0.3326, 0.8318, 0.9437], ["O", 0.0301, 0.3971, 0.815], ["O", 0.2631, 0.5289, 0.6404], ["Nb", 0.6469, 0.5829, 0.8902], ["Nb", 0.0956, 0.5547, 0.8325], ["N", 0.6929, 0.8707, 0.5882], ["N", 0.3458, 0.154, 0.5864], ["O", 0.647, 0.0715, 0.8682], ["Sr", 0.1784, 0.0394, 0.6677], ["O", 0.1103, 0.384, 0.7377], ["O", 0.8775, 0.1562, 0.7779], ["O", 0.6863, 0.8529, 0.9643], ["O", 0.5411, 0.5791, 0.735], ["N", 0.8022, 0.5788, 0.8695], ["Nb", 0.6694, 0.9935, 0.6105], ["O", 0.6691, 0.3522, 0.9635], ["O", 0.6576, 0.2112, 0.9182], ["O", 0.8642, 0.9922, 0.9183], ["O", 0.988, 0.4828, 0.5865], ["N", 0.1661, 0.8139, 0.9648], ["O", 0.8581, 0.6983, 0.9628], ["O", 0.5324, 0.4067, 0.9111], ["Nb", 0.6863, 0.67, 0.7134], ["O", 0.0004, 0.6518, 0.8196], ["O", 0.264, 0.4679, 0.9148], ["O", 0.3081, 0.6431, 0.586], ["O", 0.6795, 0.1862, 0.6269], ["N", 0.8247, 0.8485, 0.862], ["O", 0.981, 0.3311, 0.922], ["Nb", 0.2164, 0.6744, 0.6626], ["O", 0.2911, 0.9809, 0.9237], ["Sr", 0.9333, 0.2839, 0.6763], ["Nb", 0.8366, 0.8401, 0.612], ["Nb", 0.9123, 0.9828, 0.7068], ["N", 0.7285, 0.6707, 0.8141], ["N", 0.1581, 0.6616, 0.9214], ["O", 0.7079, 0.702, 0.9183], ["Sr", 0.8617, 0.9145, 0.7847], ["O", 0.9448, 0.164, 0.8561], ["O", 0.1451, 0.3482, 0.588], ["O", 0.3286, 0.0386, 0.6312], ["Sr", 0.3249, 0.5418, 0.7158], ["O", 0.5356, 0.5824, 0.6836], ["N", 0.7249, 0.8479, 0.6876], ["Nb", 0.0161, 0.1733, 0.6112], ["O", 0.4685, 0.9729, 0.9647], ["O", 0.1559, 0.3548, 0.9643], ["O", 0.7315, 0.3892, 0.8213], ["Nb", 0.0114, 0.6768, 0.9463], ["O", 0.9833, 0.3364, 0.6279], ["Nb", 0.674, 0.7669, 0.8393], ["Nb", 0.5437, 0.0618, 0.8948], ["O", 0.8162, 0.1945, 0.9649], ["O", 0.13, 0.0625, 0.8839], ["N", 0.5427, 0.6253, 0.8681], ["O", 0.1441, 0.7842, 0.8718], ["N", 0.6785, 0.6878, 0.6338], ["O", 0.3957, 0.7185, 0.6789], ["Nb", 0.1786, 0.5079, 0.941], ["O", 0.6928, 0.914, 0.819], ["O", 0.8145, 0.603, 0.7063], ["O", 0.0019, 0.8793, 0.6983], ["N", 0.8115, 0.6847, 0.5898], ["N", 0.8477, 0.03, 0.6282], ["O", 0.3898, 0.0583, 0.8761], ["Nb", 0.9671, 0.2096, 0.7463], ["O", 0.031, 0.5095, 0.8689], ["O", 0.5265, 0.0287, 0.5887], ["O", 0.0269, 0.0147, 0.821], ["O", 0.2822, 0.6444, 0.8356], ["Nb", 0.8291, 0.3533, 0.6099], ["N", 0.9814, 0.4968, 0.9622], ["Nb", 0.6559, 0.531, 0.6124], ["O", 0.1586, 0.8551, 0.5844], ["Nb", 0.9722, 0.6181, 0.8893], ["O", 0.3579, 0.2128, 0.9611], ["N", 0.017, 0.0247, 0.5869], ["O", 0.5195, 0.5057, 0.9646], ["Nb", 0.175, 0.5265, 0.6096], ["O", 0.0946, 0.721, 0.7318], ["Nb", 0.4826, 0.1693, 0.6108], ["Sr", 0.3334, 0.6543, 0.8823], ["O", 0.8653, 0.5063, 0.9179], ["O", 0.9905, 0.9916, 0.9627], ["Nb", 0.5812, 0.7462, 0.6636], ["O", 0.8444, 0.1356, 0.7173], ["N", 0.3254, 0.6692, 0.9614], ["O", 0.5251, 0.5029, 0.5868], ["O", 0.529, 0.339, 0.6275], ["Nb", 0.0221, 0.6984, 0.7014], ["Nb", 0.2066, 0.9483, 0.8918], ["Nb", 0.5198, 0.3625, 0.9473], ["O", 0.0169, 0.886, 0.6301], ["Nb", 0.8079, 0.5694, 0.8294], ["O", 0.1859, 0.8197, 0.6764], ["Nb", 0.9861, 0.0279, 0.8548], ["Sr", 0.7947, 0.1844, 0.8241], ["N", 0.0716, 0.5537, 0.6846], ["O", 0.0216, 0.0749, 0.7402], ["O", 0.1401, 0.6596, 0.6278], ["O", 0.4582, 0.8782, 0.9097], ["O", 0.8331, 0.1771, 0.587], ["O", 0.0238, 0.1249, 0.6838]]}, "structure_after_r2scan": {"lattice_angstrom": [[9.567, 5.524, 0.0], [-9.567, 5.524, 0.0], [0.0, 0.0, 50.963]], "sites_fractional": [["Ga", 0.997, 0.4971, 0.5499], ["Ga", 0.1649, 0.8325, 0.5487], ["Ga", 0.999, 0.0008, 0.5497], ["Ga", 0.1649, 0.3333, 0.5509], ["Ga", 0.3322, 0.6655, 0.55], ["Ga", 0.3347, 0.1661, 0.5502], ["Ga", 0.5014, 0.4992, 0.5506], ["Ga", 0.6682, 0.8339, 0.5516], ["Ga", 0.5006, 0.0006, 0.5521], ["Ga", 0.6659, 0.332, 0.5497], ["Ga", 0.8313, 0.6676, 0.5521], ["Ga", 0.8324, 0.1656, 0.5506], ["N", 0.1643, 0.6646, 0.538], ["N", 0.3351, 0.9983, 0.5377], ["N", 0.1687, 0.169, 0.5381], ["N", 0.3337, 0.4984, 0.5386], ["N", 0.4994, 0.8335, 0.5391], ["N", 0.5003, 0.3327, 0.5377], ["N", 0.6656, 0.6673, 0.5382], ["N", 0.8328, 0.0005, 0.5375], ["N", 0.6657, 0.1652, 0.538], ["N", 0.8323, 0.5018, 0.5384], ["N", 0.9968, 0.8321, 0.5377], ["N", 0.9991, 0.332, 0.5375], ["Ga", 0.1662, 0.6662, 0.4995], ["Ga", 0.3345, 0.0001, 0.4996], ["Ga", 0.1671, 0.1673, 0.4997], ["Ga", 0.3334, 0.4993, 0.4999], ["Ga", 0.5005, 0.8341, 0.5002], ["Ga", 0.5, 0.3333, 0.4995], ["Ga", 0.6669, 0.6672, 0.5], ["Ga", 0.8331, 0.0001, 0.4996], ["Ga", 0.6665, 0.1661, 0.4998], ["Ga", 0.8332, 0.5009, 0.4999], ["Ga", 0.9987, 0.8328, 0.4996], ["Ga", 0.9998, 0.3327, 0.4996], ["N", 0.0, 0.5, 0.487], ["N", 0.1667, 0.8333, 0.487], ["N", 0.0, 0.0, 0.487], ["N", 0.1667, 0.3333, 0.487], ["N", 0.3333, 0.6667, 0.487], ["N", 0.3333, 0.1667, 0.487], ["N", 0.5, 0.5, 0.487], ["N", 0.6667, 0.8333, 0.487], ["N", 0.5, 0.0, 0.487], ["N", 0.6667, 0.3333, 0.487], ["N", 0.8333, 0.6667, 0.487], ["N", 0.8333, 0.1667, 0.487], ["Ga", 0.0, 0.5, 0.4486], ["Ga", 0.1667, 0.8333, 0.4486], ["Ga", 0.0, 0.0, 0.4486], ["Ga", 0.1667, 0.3333, 0.4486], ["Ga", 0.3333, 0.6667, 0.4486], ["Ga", 0.3333, 0.1667, 0.4486], ["Ga", 0.5, 0.5, 0.4486], ["Ga", 0.6667, 0.8333, 0.4486], ["Ga", 0.5, 0.0, 0.4486], ["Ga", 0.6667, 0.3333, 0.4486], ["Ga", 0.8333, 0.6667, 0.4486], ["Ga", 0.8333, 0.1667, 0.4486], ["N", 0.1667, 0.6667, 0.4361], ["N", 0.3333, 1.0, 0.4361], ["N", 0.1667, 0.1667, 0.4361], ["N", 0.3333, 0.5, 0.4361], ["N", 0.5, 0.8333, 0.4361], ["N", 0.5, 0.3333, 0.4361], ["N", 0.6667, 0.6667, 0.4361], ["N", 0.8333, 1.0, 0.4361], ["N", 0.6667, 0.1667, 0.4361], ["N", 0.8333, 0.5, 0.4361], ["N", 0.0, 0.8333, 0.4361], ["N", 1.0, 0.3333, 0.4361], ["Ga", 0.1667, 0.6667, 0.3977], ["Ga", 0.3333, 1.0, 0.3977], ["Ga", 0.1667, 0.1667, 0.3977], ["Ga", 0.3333, 0.5, 0.3977], ["Ga", 0.5, 0.8333, 0.3977], ["Ga", 0.5, 0.3333, 0.3977], ["Ga", 0.6667, 0.6667, 0.3977], ["Ga", 0.8333, 1.0, 0.3977], ["Ga", 0.6667, 0.1667, 0.3977], ["Ga", 0.8333, 0.5, 0.3977], ["Ga", 0.0, 0.8333, 0.3977], ["Ga", 1.0, 0.3333, 0.3977], ["N", 0.0, 0.5, 0.3851], ["N", 0.1667, 0.8333, 0.3851], ["N", 0.0, 0.0, 0.3851], ["N", 0.1667, 0.3333, 0.3851], ["N", 0.3333, 0.6667, 0.3851], ["N", 0.3333, 0.1667, 0.3851], ["N", 0.5, 0.5, 0.3851], ["N", 0.6667, 0.8333, 0.3851], ["N", 0.5, 0.0, 0.3851], ["N", 0.6667, 0.3333, 0.3851], ["N", 0.8333, 0.6667, 0.3851], ["N", 0.8333, 0.1667, 0.3851], ["Ga", 0.0, 0.5, 0.3467], ["Ga", 0.1667, 0.8333, 0.3467], ["Ga", 0.0, 0.0, 0.3467], ["Ga", 0.1667, 0.3333, 0.3467], ["Ga", 0.3333, 0.6667, 0.3467], ["Ga", 0.3333, 0.1667, 0.3467], ["Ga", 0.5, 0.5, 0.3467], ["Ga", 0.6667, 0.8333, 0.3467], ["Ga", 0.5, 0.0, 0.3467], ["Ga", 0.6667, 0.3333, 0.3467], ["Ga", 0.8333, 0.6667, 0.3467], ["Ga", 0.8333, 0.1667, 0.3467], ["N", 0.1667, 0.6667, 0.3341], ["N", 0.3333, 1.0, 0.3341], ["N", 0.1667, 0.1667, 0.3341], ["N", 0.3333, 0.5, 0.3341], ["N", 0.5, 0.8333, 0.3341], ["N", 0.5, 0.3333, 0.3341], ["N", 0.6667, 0.6667, 0.3341], ["N", 0.8333, 1.0, 0.3341], ["N", 0.6667, 0.1667, 0.3341], ["N", 0.8333, 0.5, 0.3341], ["N", 0.0, 0.8333, 0.3341], ["N", 1.0, 0.3333, 0.3341], ["H", 0.3333, 1.0, 0.3141], ["H", 0.1667, 0.1667, 0.3141], ["H", 0.3333, 0.5, 0.3141], ["H", 0.5, 0.8333, 0.3141], ["H", 0.6667, 0.6667, 0.3141], ["H", 0.6667, 0.1667, 0.3141], ["H", 0.8333, 0.5, 0.3141], ["H", 0.0, 0.8333, 0.3141], ["H", 1.0, 0.3333, 0.3141], ["Ga", 0.0002, 0.4979, 0.9998], ["Ga", 0.1665, 0.831, 0.0008], ["Ga", 0.9998, 0.998, 0.9991], ["Ga", 0.1646, 0.3329, 0.0005], ["Ga", 0.3333, 0.6646, 0.9994], ["Ga", 0.334, 0.1696, 0.9981], ["Ga", 0.5021, 0.5034, 0.0013], ["Ga", 0.6678, 0.8368, 0.0002], ["Ga", 0.4976, 0.9977, 0.9997], ["Ga", 0.6691, 0.3338, 0.0007], ["Ga", 0.8356, 0.6692, 0.9994], ["Ga", 0.8324, 0.1668, 0.0009], ["N", 0.1672, 0.6637, 0.0133], ["N", 0.3325, 0.0032, 0.0118], ["N", 0.1673, 0.1658, 0.0115], ["N", 0.3343, 0.4992, 0.0127], ["N", 0.4999, 0.8322, 0.0125], ["N", 0.5009, 0.3335, 0.0122], ["N", 0.67, 0.6701, 0.0123], ["N", 0.8354, 0.0021, 0.0126], ["N", 0.6631, 0.1649, 0.0126], ["N", 0.8335, 0.5018, 0.0123], ["N", 0.0006, 0.8333, 0.0128], ["N", 0.9984, 0.3323, 0.0134], ["Ga", 0.1667, 0.6659, 0.051], ["Ga", 0.3332, 0.0009, 0.0504], ["Ga", 0.1669, 0.1662, 0.0503], ["Ga", 0.3332, 0.5003, 0.0509], ["Ga", 0.4998, 0.8329, 0.0507], ["Ga", 0.4997, 0.3327, 0.0507], ["Ga", 0.6678, 0.6676, 0.0508], ["Ga", 0.834, 0.0004, 0.0508], ["Ga", 0.6658, 0.1661, 0.0509], ["Ga", 0.8338, 0.5008, 0.0507], ["Ga", 0.0, 0.8334, 0.0508], ["Ga", 0.9999, 0.3336, 0.0512], ["N", 0.0, 0.5, 0.0635], ["N", 0.1667, 0.8333, 0.0635], ["N", 0.0, 0.0, 0.0635], ["N", 0.1667, 0.3333, 0.0635], ["N", 0.3333, 0.6667, 0.0635], ["N", 0.3333, 0.1667, 0.0635], ["N", 0.5, 0.5, 0.0635], ["N", 0.6667, 0.8333, 0.0635], ["N", 0.5, 0.0, 0.0635], ["N", 0.6667, 0.3333, 0.0635], ["N", 0.8333, 0.6667, 0.0635], ["N", 0.8333, 0.1667, 0.0635], ["Ga", 0.0, 0.5, 0.1019], ["Ga", 0.1667, 0.8333, 0.1019], ["Ga", 0.0, 0.0, 0.1019], ["Ga", 0.1667, 0.3333, 0.1019], ["Ga", 0.3333, 0.6667, 0.1019], ["Ga", 0.3333, 0.1667, 0.1019], ["Ga", 0.5, 0.5, 0.1019], ["Ga", 0.6667, 0.8333, 0.1019], ["Ga", 0.5, 0.0, 0.1019], ["Ga", 0.6667, 0.3333, 0.1019], ["Ga", 0.8333, 0.6667, 0.1019], ["Ga", 0.8333, 0.1667, 0.1019], ["N", 0.1667, 0.6667, 0.1145], ["N", 0.3333, 1.0, 0.1145], ["N", 0.1667, 0.1667, 0.1145], ["N", 0.3333, 0.5, 0.1145], ["N", 0.5, 0.8333, 0.1145], ["N", 0.5, 0.3333, 0.1145], ["N", 0.6667, 0.6667, 0.1145], ["N", 0.8333, 1.0, 0.1145], ["N", 0.6667, 0.1667, 0.1145], ["N", 0.8333, 0.5, 0.1145], ["N", 0.0, 0.8333, 0.1145], ["N", 1.0, 0.3333, 0.1145], ["Ga", 0.1667, 0.6667, 0.1529], ["Ga", 0.3333, 1.0, 0.1529], ["Ga", 0.1667, 0.1667, 0.1529], ["Ga", 0.3333, 0.5, 0.1529], ["Ga", 0.5, 0.8333, 0.1529], ["Ga", 0.5, 0.3333, 0.1529], ["Ga", 0.6667, 0.6667, 0.1529], ["Ga", 0.8333, 1.0, 0.1529], ["Ga", 0.6667, 0.1667, 0.1529], ["Ga", 0.8333, 0.5, 0.1529], ["Ga", 0.0, 0.8333, 0.1529], ["Ga", 1.0, 0.3333, 0.1529], ["N", 0.0, 0.5, 0.1654], ["N", 0.1667, 0.8333, 0.1654], ["N", 0.0, 0.0, 0.1654], ["N", 0.1667, 0.3333, 0.1654], ["N", 0.3333, 0.6667, 0.1654], ["N", 0.3333, 0.1667, 0.1654], ["N", 0.5, 0.5, 0.1654], ["N", 0.6667, 0.8333, 0.1654], ["N", 0.5, 0.0, 0.1654], ["N", 0.6667, 0.3333, 0.1654], ["N", 0.8333, 0.6667, 0.1654], ["N", 0.8333, 0.1667, 0.1654], ["Ga", 0.0, 0.5, 0.2038], ["Ga", 0.1667, 0.8333, 0.2038], ["Ga", 0.0, 0.0, 0.2038], ["Ga", 0.1667, 0.3333, 0.2038], ["Ga", 0.3333, 0.6667, 0.2038], ["Ga", 0.3333, 0.1667, 0.2038], ["Ga", 0.5, 0.5, 0.2038], ["Ga", 0.6667, 0.8333, 0.2038], ["Ga", 0.5, 0.0, 0.2038], ["Ga", 0.6667, 0.3333, 0.2038], ["Ga", 0.8333, 0.6667, 0.2038], ["Ga", 0.8333, 0.1667, 0.2038], ["N", 0.1667, 0.6667, 0.2164], ["N", 0.3333, 1.0, 0.2164], ["N", 0.1667, 0.1667, 0.2164], ["N", 0.3333, 0.5, 0.2164], ["N", 0.5, 0.8333, 0.2164], ["N", 0.5, 0.3333, 0.2164], ["N", 0.6667, 0.6667, 0.2164], ["N", 0.8333, 1.0, 0.2164], ["N", 0.6667, 0.1667, 0.2164], ["N", 0.8333, 0.5, 0.2164], ["N", 0.0, 0.8333, 0.2164], ["N", 1.0, 0.3333, 0.2164], ["H", 0.3333, 1.0, 0.2364], ["H", 0.1667, 0.1667, 0.2364], ["H", 0.3333, 0.5, 0.2364], ["H", 0.5, 0.8333, 0.2364], ["H", 0.6667, 0.6667, 0.2364], ["H", 0.6667, 0.1667, 0.2364], ["H", 0.8333, 0.5, 0.2364], ["H", 0.0, 0.8333, 0.2364], ["H", 1.0, 0.3333, 0.2364], ["Sr", 0.1045, 0.1673, 0.9284], ["O", 0.9927, 0.7531, 0.9104], ["O", 0.6709, 0.3277, 0.5864], ["O", 0.5523, 0.8492, 0.6386], ["Nb", 0.8195, 0.8451, 0.9427], ["O", 0.1449, 0.1523, 0.6301], ["O", 0.7581, 0.7664, 0.7356], ["O", 0.8049, 0.4737, 0.6276], ["Nb", 0.8291, 0.3019, 0.939], ["Nb", 0.1607, 0.9877, 0.6051], ["Nb", 0.327, 0.8154, 0.944], ["O", 0.007, 0.3412, 0.8169], ["O", 0.2658, 0.5182, 0.6388], ["Nb", 0.6524, 0.5897, 0.8889], ["Nb", 0.0755, 0.5056, 0.8322], ["N", 0.6864, 0.8594, 0.5884], ["N", 0.3438, 0.1462, 0.587], ["O", 0.6266, 0.0308, 0.8673], ["Sr", 0.1521, 0.9919, 0.669], ["O", 0.0676, 0.3359, 0.7424], ["O", 0.8314, 0.0963, 0.7782], ["O", 0.6894, 0.8523, 0.9642], ["O", 0.4905, 0.535, 0.73], ["N", 0.7933, 0.5404, 0.8696], ["Nb", 0.6636, 0.9783, 0.6116], ["O", 0.6677, 0.34, 0.9631], ["O", 0.6611, 0.1858, 0.9169], ["O", 0.877, 0.968, 0.9163], ["O", 0.9836, 0.4714, 0.5862], ["N", 0.1588, 0.798, 0.9644], ["O", 0.8566, 0.6889, 0.962], ["O", 0.5462, 0.4044, 0.9118], ["Nb", 0.6479, 0.6151, 0.7114], ["O", 0.9745, 0.5968, 0.8189], ["O", 0.2587, 0.4484, 0.9155], ["O", 0.3029, 0.6391, 0.5858], ["O", 0.6774, 0.1745, 0.6278], ["N", 0.7746, 0.7778, 0.866], ["O", 0.9794, 0.3118, 0.9229], ["Nb", 0.1928, 0.629, 0.6632], ["O", 0.2736, 0.9551, 0.9227], ["Sr", 0.8784, 0.1979, 0.6726], ["Nb", 0.827, 0.8193, 0.612], ["Nb", 0.884, 0.9254, 0.7095], ["N", 0.6993, 0.6186, 0.8149], ["N", 0.1561, 0.6445, 0.9219], ["O", 0.6846, 0.6907, 0.9196], ["Sr", 0.8296, 0.8608, 0.7852], ["O", 0.9043, 0.1029, 0.8583], ["O", 0.1428, 0.3385, 0.5877], ["O", 0.3219, 0.0275, 0.632], ["Sr", 0.2553, 0.5434, 0.7257], ["O", 0.5362, 0.5437, 0.678], ["N", 0.695, 0.806, 0.6889], ["Nb", 0.0099, 0.1617, 0.6111], ["O", 0.4618, 0.9608, 0.9644], ["O", 0.1549, 0.3412, 0.965], ["O", 0.7071, 0.3386, 0.8231], ["Nb", 0.0079, 0.658, 0.9453], ["O", 0.9799, 0.324, 0.6278], ["Nb", 0.6365, 0.7112, 0.8385], ["Nb", 0.5339, 0.0379, 0.8941], ["O", 0.8118, 0.1815, 0.9655], ["O", 0.1094, 0.0236, 0.8825], ["N", 0.5131, 0.5786, 0.867], ["O", 0.136, 0.7515, 0.8711], ["N", 0.6748, 0.6731, 0.6325], ["O", 0.3729, 0.6775, 0.681], ["Nb", 0.1746, 0.4915, 0.9416], ["O", 0.658, 0.8616, 0.819], ["O", 0.7895, 0.5536, 0.7076], ["O", 0.9786, 0.8265, 0.7013], ["N", 0.8109, 0.6748, 0.5896], ["N", 0.8422, 0.025, 0.6295], ["O", 0.3801, 0.0356, 0.8757], ["Nb", 0.9268, 0.1567, 0.7474], ["O", 0.0284, 0.4777, 0.8695], ["O", 0.5231, 0.0196, 0.5892], ["O", 0.9763, 0.9435, 0.8256], ["O", 0.2626, 0.5984, 0.8333], ["Nb", 0.8278, 0.3428, 0.6102], ["N", 0.9804, 0.4838, 0.9625], ["Nb", 0.6486, 0.5117, 0.6123], ["O", 0.155, 0.8501, 0.5846], ["Nb", 0.9612, 0.5852, 0.8883], ["O", 0.3569, 0.2092, 0.9607], ["N", 0.0115, 0.0155, 0.5869], ["O", 0.5252, 0.5047, 0.9649], ["Nb", 0.1721, 0.5139, 0.6086], ["O", 0.0802, 0.6517, 0.7314], ["Nb", 0.4761, 0.1553, 0.6114], ["Sr", 0.3135, 0.6257, 0.8816], ["O", 0.8608, 0.4816, 0.9184], ["O", 0.987, 0.9813, 0.9632], ["Nb", 0.5542, 0.7099, 0.6642], ["O", 0.8115, 0.0846, 0.7177], ["N", 0.3211, 0.6553, 0.962], ["O", 0.5211, 0.4905, 0.5865], ["O", 0.5257, 0.3276, 0.6282], ["Nb", 0.9935, 0.6404, 0.7022], ["Nb", 0.196, 0.9187, 0.8902], ["Nb", 0.5229, 0.361, 0.9471], ["O", 0.0104, 0.8701, 0.63], ["Nb", 0.785, 0.52, 0.83], ["O", 0.159, 0.7702, 0.6781], ["Nb", 0.9411, 0.9652, 0.8591], ["Sr", 0.7657, 0.1337, 0.8246], ["N", 0.0456, 0.5023, 0.6844], ["O", 0.9845, 0.0215, 0.7427], ["O", 0.1201, 0.6285, 0.6289], ["O", 0.4467, 0.857, 0.9097], ["O", 0.83, 0.1676, 0.5871], ["O", 0.9894, 0.0633, 0.6851]]}, "definitions": "The barrier for holes is the channel's valence edge less the insulator's, and that for electrons is the insulator's conduction edge less the channel's. By our own rule, the glass's valence edge passes over one filled level for every 20 anions, which in oxides usually puts it 0.2 to 0.7 eV under the highest, and with nitrogen can put it further. Its conduction edge passes over up to as many empty levels that are spread over fewer than ten atoms.", "run_times": ["r²SCAN and HSE06 on the channel's crystal (4 atoms): 11 s on 16 vCPUs (Intel Xeon).", "melt, quench and vibrations of the glass with PET-MAD, 6 runs (105 atoms): 2,121 to 2,283 s each on 4 vCPUs (AMD EPYC).", "r²SCAN relaxation of the glass in the DFT code, 6 runs (105 atoms): 254 to 890 s each on 16 vCPUs (AMD EPYC).", "levels of the glass in the DFT code, once with HSE06 and twice with dielectric-dependent PBE0, 6 runs (105 atoms): 265 to 1,353 s each on 16 vCPUs (AMD EPYC, Intel Xeon).", "melt and quench of the insulator on the channel with PET-MAD, 10 runs (281 atoms): 829 to 3,522 s each on 16 vCPUs (AMD EPYC, Intel Xeon).", "r²SCAN relaxation of the stack in the DFT code, 10 runs (371 atoms): 486 to 1,485 s each on 16 vCPUs (AMD EPYC, Intel Xeon)."]}